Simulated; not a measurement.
{"formula": "MoCrRh2", "space_group": "I4/mmm", "property": "magnetocrystalline anisotropy and orbital moments", "method": {"name": "r²SCAN with spin–orbit coupling, in the projected form, by second variation, summed by tetrahedra", "program": "dft", "known_error": "On 20 ferromagnetic metals in our tests, given their measured structures and orders, it had the measured easy direction for 16 and the anisotropy constant within a factor of two for 10, but another order can reverse its sign. r²SCAN has no unique form for spins that can tilt. On 60 random magnets with small cells, in the DFT code but with smearing, older PAW data and coarser k-meshes, the spin–orbit part in its multicollinear form, which we trust less, differed from the projected form's by a median of 21%, and had the other sign for 6. In the projected form, second variation came within 10% of self-consistent runs for 56 of the 58 of those that had both."}, "notes": ["The anisotropy is for 0 K, and includes the dipolar energy. We haven't tested the orbital moments against measurements.", "The remaining notes are on the crystal's structure and ground state.", "r²SCAN puts the magnetic metals Cr, Fe and Co too low in energy beside many of their compounds, so one that has been made can seem unstable, most of all where that element is among its competing phases.", "r²SCAN can give a metal moments that are too large, or that the real one lacks, and can choose the wrong order."], "values": {"anisotropy_constant_MJ_per_m3": 2.52, "anisotropy_energy_meV_per_magnetic_atom": 0.88, "easy_axis": "c", "direction_is_clear_of_the_k_point_error": true, "orbital_moments_μB": {"spins along c": {"Mo": -0.024, "Cr": -0.002}, "spins along a": {"Mo": -0.01, "Cr": 0.002}}}, "structure": {"cell": {"a": 3.835, "c": 7.577}, "sites": [["Mo", "2a", 0, 0, 0], ["Cr", "2b", 0, 0, 0.5], ["Rh", "4d", 0, 0.5, 0.25]], "relaxed_in": "r²SCAN", "starting_structure": "a calculated one from the Alexandria database"}, "ground_state": {"method": "r²SCAN", "program": "dft", "energy_above_hull_meV_per_atom": 80, "magnetic_order": "antiferromagnetic"}, "notes_on_the_results": {"notes": ["In the calculated order, spins are parallel out to 3.84 Å, and opposed in all of the Cr–Cr pairs at 4.66 Å and in none at 5.42 Å. The real crystal's pattern can be another.", "Spin–orbit coupling is added to the collinear state by second variation. In r²SCAN the spin moments within atomic spheres are Mo ±0.60, Cr ±2.53 μB. The magnetic atoms are taken to be those of Cr.", "The easy axis is c. Spins at right angles to it, along a, cost 0.88 meV per magnetic atom more, so K = 2.52 MJ/m³, to within about 0.17 from the k-points and how they are summed.", "In meV per magnetic atom, the energy along a less that along c is made of +0.76 from spin–orbit coupling in second variation with smearing, +0.12 from removing the smearing and +0.00 from the dipolar fields between the atoms (without a sample's shape). Half the change in each element's spin–orbit energy is Mo +0.39, Cr −0.04, Rh +0.37. That splits what two elements cause together equally between them, and would add up to the first part if second order were exact.", "Orbital moments are means over a site's atoms, projected on orthogonalised (Löwdin) atomic orbitals, in second variation, and positive where parallel to the atom's spin.", "The dipolar part is summed over the spin density of the run without spin–orbit coupling. It leaves out each atom's field on itself, taking an atom to be all the points that lie nearest to it.", "In its projected form, r²SCAN sees the spin density only along the direction that is being tested, so a tilt of the spins away from that direction has no exchange field.", "The finest k-mesh has 11,664 points. The directions' energies are summed on it by tetrahedra, which have no smearing but converge more slowly with the k-mesh. The density, the spin and orbital moments and the elements' shares have a Gaussian smearing of 0.1 eV. The PAW data and the cutoff, of 528 eV, are the defaults of the DFT code."]}, "run_times": {"this_property": ["r²SCAN single point (8 atoms, 432 k-points, spin-polarised): 27 s on 4 vCPUs (Intel Xeon).", "NumPy and SciPy, dipolar sum over the spin density: 6 s on 4 vCPUs (Intel Xeon).", "r²SCAN single point with force-theorem magnetic anisotropy, continued from the converged state, 2 runs (8 atoms, 432 k-points, spin-polarised): 4.3 min (3,456-point k-mesh for the non-self-consistent bands) and 9.0 min (11,664-point k-mesh for the non-self-consistent bands) on 4 vCPUs (Intel Xeon).", "Together these used 55 vCPU-minutes."]}}